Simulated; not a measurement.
{"formula": "Mg6SnO8", "space_group": "Fm-3m", "property": "point defect", "of": {"defect": "O vacancy", "site": ["O", "24e", 0.2391, 0, 0]}, "method": {"name": "DD-RSH-CAM supercell at one k-point, with the atoms held where r²SCAN left them after a search in PBEsol, and corrected for its size", "program": "VASP 6.6.1, with our DFT code for the band gap and the permittivities, and pydefect 0.10.1 for the correction", "known_error": "Seven anion vacancies' levels were 0.2 eV from measured ones on average."}, "notes": ["Charges from +2 to 0 were calculated, in a supercell of 90 atoms whose images lie 10.5 Å apart. There, at one mean-value k-point, away from Γ, VASP relaxed seven defect structures with PBEsol, and then, with r²SCAN, the best at each charge that the defect held. A relaxation stops, often at its first step in the second functional, once it is predicted to gain under 4 meV more in the first or 8 meV in the second, and that gain is counted. One that runs out of steps may have up to 50 meV left. The size correction (after Kumagai and Oba) uses a static permittivity of 9.7. Of two sites it is on the one that is lowest at a charge of +2, by 0.71 eV in PBEsol. Its other charges were started only there, and on another site its levels may differ.", "VASP then ran DD-RSH-CAM on three of the defect's structures and on the perfect cell, with the atoms held. Those are the states that were stable in r²SCAN or might become so, and the hybrid hasn't tested any other charge. The valence-band top is the perfect cell's highest level, moved by r²SCAN's step from its k-point to the true top, and the gap of 7.5 eV is DD-RSH-CAM's by our DFT code. These values leave out spin–orbit coupling, which hardly changes the ground state's gap. DD-RSH-CAM's share of exact exchange falls from 100% at short range to 32% at long range, which is the inverse of the crystal's electronic permittivity, and is half way between at 0.3 Å.", "In our tests on nine oxides of Zn, Cd or main-group metals, DD-RSH-CAM's gap was always wider than the measured one, by 0.7 eV on average. So this gap may be too wide, and levels may lie nearer one edge or both than is given.", "The remaining notes are on the crystal's structure and ground state.", "The gap in r²SCAN is typically 20 to 30% too narrow, by our tests."], "caution": "Some of these results are doubtful; see the notes after them.", "values": {"host_band_gap_eV": 7.51, "stable_charges": [2, 1, 0], "further_charges_may_be_stable": true, "transition_levels": [{"charges": "+2/+1", "above_valence_band_eV": 3.55, "below_conduction_band_eV": 3.96}, {"charges": "+1/0", "above_valence_band_eV": 4.16, "below_conduction_band_eV": 3.35}]}, "structure": {"cell": {"a": 8.537}, "sites": [["Mg", "24d", 0, 0.25, 0.25], ["Sn", "4a", 0, 0, 0], ["O", "8c", 0.25, 0.25, 0.25], ["O", "24e", 0.2391, 0, 0]], "relaxed_in": "r²SCAN", "starting_structure": "a guess, made by putting other elements into a known structure and scaling its cell"}, "ground_state": {"method": "r²SCAN", "program": "our DFT code", "energy_above_hull_meV_per_atom": 64, "magnetic_order": "none"}, "notes_on_the_results": {"notes": ["The perfect crystal gains by a distortion that a defect or a carrier set off in another calculation, so it is probably unstable at 0 K, and these numbers are for the undistorted form.", "As the Fermi level rises through the gap, the defect's charge goes from +2 to +1, then 0. (+2/+1) lies 3.55 eV above the valence-band top and 3.96 eV below the conduction-band bottom. (+1/0) lies 4.16 eV above the valence-band top and 3.35 eV below the conduction-band bottom. No negative state was found to be stable in the gap.", "Counting from the valence-band top, the study from r²SCAN's energies, in HSE06's gap of 5.6 eV, has (+2/+1) at 2.19 eV; (+1/0) at 2.84 eV. That puts (+2/+1) 3.38 eV and (+1/0) 2.73 eV below HSE06's conduction-band bottom.", "At a charge of +2, its nearest Sn (at first 2.04 Å away) moves about 0.1 Å outwards, and its 4 nearest Mg (at first 2.14 Å away) move about 0.25 Å outwards. At a charge of +1, with one unpaired electron and 83% of the atoms' spin on one Sn and four O, its nearest Sn (at first 2.04 Å away) moves about 0.1 Å inwards, and its 4 nearest Mg (at first 2.14 Å away) move about 0.2 Å outwards. At a charge of 0, its nearest Sn (at first 2.04 Å away) moves about 0.3 Å inwards, and its 4 nearest Mg (at first 2.14 Å away) move about 0.15 Å outwards.", "At a charge of +1, DD-RSH-CAM leaves a force of 0.8 eV/Å, net of any in the perfect cell, on an atom, so that state might gain up to some tenths of an eV by relaxing.", "No run was made at a negative charge, since the search stops where PBEsol shows no level of the defect's own for more electrons, so such a state isn't ruled out."]}, "run_times": {"this_property": ["Our DFT code, r²SCAN DFPT permittivity and Born charges with their ground state (15 atoms, 4×4×4 k-mesh, further k-points of its own for the field's response): 15 s on 4 vCPUs (AMD EPYC).", "Our DFT code, RPA@r²SCAN dielectric matrix at one q-point with its ground state (15 atoms, 4 k-points, 649 empty bands, 150 eV screening cutoff): 9 s on 16 vCPUs (AMD EPYC).", "Our DFT code, DD-RSH-CAM single point (15 atoms, 3×3×3 k-mesh): 14 s on 16 vCPUs (AMD EPYC).", "Our DFT code, DD-RSH-CAM's screened stand-in single point with band energies (15 atoms, 3×3×3 k-mesh, bands at 1 k-point): 16 s on 16 vCPUs (AMD EPYC).", "Our DFT code, HSE06 single point with band energies (15 atoms, 3×3×3 k-mesh, bands at 1 k-point): 12 s on 16 vCPUs (AMD EPYC).", "Our DFT code, r²SCAN single point with band energies (15 atoms, 5×5×5 k-mesh, bands at 4 k-points): 4 s on 4 vCPUs (AMD EPYC).", "Our DFT code, r²SCAN DFPT Γ-point phonons, permittivity and Born charges with their ground state (15 atoms, 4×4×4 k-mesh, further k-points of its own for the field's response): 16 s on 16 vCPUs (AMD EPYC).", "pydefect, finite-size charge corrections, 9 runs: 2 to 3 s each on 4 vCPUs (AMD EPYC), summing to 25 s.", "Its runs, timed or not, include those on the perfect crystal, and the semilocal search for the defect's structures."]}}